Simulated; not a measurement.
{"formula": "TaNiAs2", "space_group": "Pnma", "property": "orbital make-up of the electronic states", "method": {"name": "r²SCAN, with Löwdin's projections of the states", "program": "our DFT code", "known_error": "In our tests on 61 crystals, our DFT code and VASP agreed within 0.05 eV on a centre and 1 point on a share nine times in ten, but another choice of orbitals often changes a share by 10 to 60% of itself, and typically moves a centre by 0.1 eV, or by 0.3 for an early metal's d and 0.7 for a metal's p."}, "notes": ["Our DFT code projects the states on free atoms' orbitals, made orthogonal by Löwdin's method, and our own script averages over energy, so counts and shares are approximate.", "A shell's centre is the mean energy of the middle 80% of its filled states, over all its element's atoms, and its marks are the means around their 10% and 90% points. Its count includes its share of the bonds, so a formally empty shell has one too.", "Energies are from the Fermi level, and states are counted down to −12 eV, or −17 for Ta 5d, As 4s and As 4p. A shell may have gaps between its marks, so its centre is a mean and needn't be a level. Weight in a distant band can pull a mark far out, and the centre too.", "Densities of states are of both spins, and are converged to about 5%, except beside narrow peaks and in dips. Those at the Fermi level are averaged over about 0.1 eV, so beside a steep edge they take in its tail.", "The rest of the states lies in shells that aren't named, such as most elements' outer s, or in no orbital, as between the atoms. Most metals' empty p shells aren't projected on, so their neighbours' counts and shares take in part of that weight.", "These states are calculated without spin–orbit coupling, which would split Ta 5d."], "structure": {"cell": {"a": 5.627, "b": 3.49, "c": 12.513}, "sites": [["Ta", "4c", 0.0059, 0.25, 0.1712], ["Ni", "4c", 0.025, 0.25, 0.4108], ["As", "4c", 0.1501, 0.25, 0.6906], ["As", "4c", 0.1984, 0.25, 0.9643]], "relaxed_in": "r²SCAN", "starting_structure": "a calculated one from the Alexandria database"}, "values": {"filled_shells": {"Ta 5d": {"electrons_per_atom": 4.2, "centre_eV": -3.33, "lower_mark_eV": -8.7, "upper_mark_eV": -0.8}, "Ni 3d": {"electrons_per_atom": 8.9, "centre_eV": -2.39, "lower_mark_eV": -4.3, "upper_mark_eV": -1.0}, "As 4s": {"electrons_per_atom": 1.6, "centre_eV": -12.13, "lower_mark_eV": -13.7, "upper_mark_eV": -7.8}, "As 4p": {"electrons_per_atom": 3.6, "centre_eV": -4.51, "lower_mark_eV": -7.3, "upper_mark_eV": -1.7}}, "states_at_the_fermi_level_per_eV_per_atom": 0.33, "mean_states_per_eV_per_atom_in_ranges_from_the_fermi_level": {"−1.5 to 0 eV": 0.58, "−0.3 to 0 eV": 0.31, "0 to 0.3 eV": 0.32, "0 to 1.5 eV": 0.43}, "shares_at_the_fermi_level_percent": {"Ni 3d": 32, "Ta 5d": 32, "As 4p": 27, "As 4s": 4, "the rest": 5}, "states_at_the_fermi_level_per_eV_per_atom_of_its_element": {"Ta 5d": 0.41, "Ni 3d": 0.42, "As 4s": 0.027, "As 4p": 0.17}}, "ground_state": {"method": "r²SCAN", "program": "our DFT code", "energy_above_hull_meV_per_atom": 20, "magnetic_order": "none"}, "notes_on_the_results": {"notes": ["Within 1.5 eV of the Fermi level the density of states, per eV and atom and averaged over about 0.1 eV, is highest (0.95) at −1.20 eV. Within 1.5 eV of the Fermi level it is lowest (0.29) at +0.10 eV."]}, "run_times": {"this_property": ["Our DFT code, r²SCAN single point with density of states (16 atoms, 210 k-points, 1,368-point k-mesh for the density of states): 63 s on 16 vCPUs (AMD EPYC)."]}}